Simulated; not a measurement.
{"formula": "SrZnP2", "space_group": "Pnma", "property": "relaxed structure and formation energy", "method": {"name": "r²SCAN", "program": "dft", "known_error": "On compounds other than oxides and halides in our tests, it missed measured formation enthalpies by 0.06 eV per atom and volumes by 1.6% on average. Its competing phases and elements may have used any of our builds. Put on one zero, their energies agreed within 0.13 meV per atom in nine of ten, but about one magnetic run in fifty ended in another state."}, "notes": ["A learned potential took the relaxation's first steps, and DFT finished it. No distortion of lower symmetry was looked for, except any that an order of spins or orbitals brings, so the crystal may be unstable against one.", "The hull is built from a list of measured and predicted phases of these elements, in the same method. Most of those were relaxed by a learned potential and then loosely by DFT, which in a few left the potential's cell as it was.", "A label such as P1 counts that element's sites, in the structure's order.", "The formation energy is relative to fcc Sr (ferromagnetic in r²SCAN, unlike the real metal; the moments lower that metal by about 8 meV per Sr atom), hcp Zn and black P (measured enthalpies usually start from red P or else from white P, which lies higher).", "Our list of phases has no other structure of this formula, so none was compared."], "caution": "Some of these results are doubtful; see the notes after them.", "values": {"formation_energy_eV_per_atom": -0.804, "energy_above_hull_meV_per_atom": 78, "cohesive_energy_eV_per_atom": 3.31, "band_gap_eV": 0.0, "states_at_fermi_level_per_eV_per_atom": 0.07, "unenhanced_sommerfeld_coefficient_mJ_per_K2_per_mol_of_atoms": 0.16, "density_g_per_cm3": 4.24, "volume_Å3_per_atom": 21.05, "magnetic_order": "none", "dimensions_of_bonding": 3, "is_polar": false, "nearest_neighbours_Å": {"P–P": 2.38, "Zn–P": 2.43, "Sr–P": 3.03}, "neighbours": {"Sr": "8 P at 3.03 to 3.20 Å", "Zn": "4 P (2 at 2.43 and 2 at 2.49 Å) and 4 Zn at 2.79 Å [ZnP₄ tetrahedron, angles 105 to 111°]", "P1": "2 P at 2.38 Å (108° apart) and 4 Sr (1 at 3.03, 1 at 3.11 and 2 at 3.16 Å)", "P2": "4 Zn (2 at 2.43 and 2 at 2.49 Å) and 4 Sr at 3.20 Å"}, "shortest_distances_of_other_pairs_Å": {"Sr–Zn": 3.6, "Sr–Sr": 3.86}, "lowest_mixture_of_other_formulas": [{"formula": "SrZn2P2", "space_group": "P-3m1", "share_of_atoms": 0.625, "formation_energy_eV_per_atom": -0.838, "structure_is_from": "the Materials Project"}, {"formula": "SrP2", "space_group": "P2_1/c", "share_of_atoms": 0.375, "formation_energy_eV_per_atom": -0.955, "structure_is_from": "the Materials Project"}], "energy_above_that_mixture_meV_per_atom": 78}, "structure": {"cell": {"a": 21.731, "b": 3.856, "c": 4.02}, "sites": [["Sr", "4c", 0.1098, 0.25, 0.189], ["Zn", "4c", 0.2502, 0.25, 0.6878], ["P", "4c", 0.0029, 0.25, 0.6738], ["P", "4c", 0.3179, 0.25, 0.1878]], "relaxed_in": "r²SCAN", "before_relaxation": {"source": "a calculated one from the Alexandria database", "space_group": "Pnma", "cell": {"a": 21.789, "b": 3.876, "c": 4.036}, "sites": [["Sr", "4c", 0.1099, 0.25, 0.1917], ["Zn", "4c", 0.2502, 0.25, 0.6915], ["P", "4c", 0.003, 0.25, 0.6736], ["P", "4c", 0.3189, 0.25, 0.191]]}}, "notes_on_the_results": {"notes": ["The states at the Fermi level are averaged over about 0.1 eV. Its bands overlap so little that this average may be what gives it most of them, so they and the Sommerfeld coefficient are only rough.", "Through its 8 P, Sr shares faces with 4 Sr, edges with 4 Sr and 4 Zn, and corners with 4 Sr and 8 Zn. Through its 4 P, Zn shares edges with 4 Sr and 4 Zn, and corners with 8 Sr and 4 Zn (Zn–P–Zn 105 to 108°).", "The relaxed crystal is itself among the listed phases, one built by analogy.", "No moments survive from a start with parallel spins.", "It has no gap, as the valence and conduction bands overlap, by at least 0.19 eV.", "Its bands, in r²SCAN, touch or overlap only slightly, and that functional can close a real gap."]}, "run_times": {"relaxation_and_ground_state": ["The learned potential PET-MAD, first guess at the structure, which DFT may not use (16 atoms): 17 s on 4 vCPUs (AMD EPYC).", "r²SCAN single point, 4 runs (16 atoms): from 8 s (36 k-points, light settings) to 20 s (128 k-points) on 4 vCPUs (AMD EPYC), summing to 58 s.", "r²SCAN single point (16 atoms, 192 k-points): 10 s on 16 vCPUs (AMD EPYC).", "r²SCAN relaxation (16 atoms, 60 k-points, 5 steps): 9 s on 16 vCPUs (AMD EPYC).", "r²SCAN single point with band energies, 5 runs (16 atoms, 64 k-points): from 7 s (bands at 40 k-points) to 23 s (bands at 438 k-points) on 16 vCPUs (AMD EPYC), summing to 62 s.", "Together these used 27 vCPU-minutes."]}}